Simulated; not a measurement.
{"reaction": "SiCl3(NEt2) → SiCl3 + NEt2", "what": "Loss of NEt2 from trichloro(diethylamino)silane as a radical, in the gas", "ligands": {"NEt2": "diethylamido"}, "about": "Each species is calculated as one uncharged molecule in vacuum, in its lowest form found, whatever its form in a real solid, liquid or vapour. Molecules are chosen to fill series, and some have never been made.", "series": ["Loss of NEt2 from MCl3(NEt2) as a radical, in the gas", "Loss of X from SiCl3X as a radical, in the gas", "Loss of NEt2 from Si(NEt2)Z3 as a radical, in the gas"], "method": {"program": "The DFT code, in Gaussian basis sets, with all electrons and scalar relativity (X2C).", "structures": "Shapes, conformers and spins were searched with the learned potential OrbMol-v2. The lowest few of each spin were then relaxed in PBE0-D3(BJ), which also gave the harmonic vibrations. That used x2c-TZVPPall on C and H, and the energies' basis on other atoms.", "energies": "Single points on those structures, each with a search for lower electronic states, in x2c-TZVPPall (quadruple zeta from K on) with added diffuse functions, and with no counterpoise correction. Open shells are unrestricted, and so is a singlet where that lowers it. Each species has the spin that is lowest in ωB97M-V, which is the main method. ωB97M(2) is a double hybrid.", "CCSD(T)": "On restricted Hartree–Fock orbitals, in x2c-TZVPPall, plus MP2's change on going to x2c-QZVPPall with added diffuse functions. Hf to Hg instead have cc-pwCVTZ-PP and cc-pwCVQZ-PP, with core potentials. The valence is correlated, with any shells just under it, and the rest is frozen. It isn't extrapolated to a complete basis.", "thermal_terms": "An ideal gas at 1 bar, of rigid rotors with PBE0-D3(BJ)'s unscaled harmonic vibrations. The entropy of modes under about 100 cm⁻¹ is damped by Grimme's formula. Only one conformer counts, so entropies and free energies of floppy molecules are rough. All the methods share these terms, and the spin–orbit shift.", "charges_and_bond_orders": "Intrinsic charges and spin populations come from the DFT code's own form of intrinsic atomic orbitals, and bond orders are Wiberg–Mayer indices in similar orbitals.", "spin_orbit_coupling": "Only degenerate radicals' first-order lowering is counted, from their PBE0 orbitals, or for a free atom from the DFT code's built-in PBE atom."}, "check_against_measurements": "This reaction counts as unchecked, as the check had too few cases like it. On 36 measured main-group bond enthalpies (nearly all to H, halogens or alkyls, and none of them to Ga or In), ωB97M-V is off by a mean of 10 kJ/mol (3.1%), and passes the marks that were set beforehand.", "check_of_the_search": "Of 139 random reactions that were searched again, with 2.5 times the effort and other random starts, 0 of 263 species and 2 of 32 saddles came out over 4 kJ/mol lower. The largest fall in a barrier was 41 kJ/mol (13%). The reaction enthalpies moved by a mean of 0.1 kJ/mol (0.04%). That leaves out 1 whose repeat hadn't ended.", "products_less_reactants": {"enthalpy_at_298_K_kJ_per_mol": {"ωB97M-V": 410.2, "PBE0-D3(BJ)": 383.0, "r²SCAN-D4": 365.9, "ωB97M(2)": 414.8, "CCSD(T)": 411.7}, "agreement": "The 5 values agree on its sign. They span 49 kJ/mol, or 12% of ωB97M-V's.", "its_parts_kJ_per_mol": {"ωB97M-V electronic energy": 425.2, "spin–orbit shift": 0.0, "PBE0-D3(BJ) zero-point energy": -16.9, "heating to 298 K": 1.9}, "PBE0-D3(BJ)_entropy_at_298_K_J_per_mol_K": 191, "ωB97M-V_Gibbs_energy_at_1_bar_kJ_per_mol": {"298 K": 353, "500 K": 313, "700 K": 274}, "D3(BJ)_dispersion's_part_of_PBE0's_value_kJ_per_mol": 23.1}, "the_broken_bond_in_PBE0-D3(BJ)": {"ligand": "NEt2", "distances_Å": {"Si–N": 1.681}, "bond_order": 0.9, "relaxed_force_constant_N_per_m": 488, "ligand's_intrinsic_charge_e": -0.29, "ligand's_Bader_charge_e": -0.73, "electronic_energy_to_part_the_unrelaxed_fragments_kJ_per_mol": 417, "their_relaxation_afterwards_kJ_per_mol": {"the rest": -2, "the ligand": -18}}, "ceilings_on_the_rate": {"method": "A rough ceiling, as no path was searched: the equilibrium constant, times the rate at which the two products would rejoin if every collision of hard spheres 5 Å across did so, and at most kT/h. A barrier to rejoining, a change of spin or the need to line up makes the real rate lower, perhaps by powers of ten. It's the forward rate alone, in the high-pressure limit, so a small molecule at a reactor's pressure can be far slower, and a surface far faster. The rates aren't checked against measurements, and an error of 10 kJ/mol changes one 8-fold at 300 °C. The methods share their entropies, whose error can be tenfold too, and isn't in the spread.", "200 °C": {"log10_of_the_rate_per_s": {"ωB97M-V": -25.4, "PBE0-D3(BJ)": -22.4, "r²SCAN-D4": -20.6, "ωB97M(2)": -26.0, "CCSD(T)": -25.6}, "spread_across_methods_in_powers_of_ten": 5.4, "in_ωB97M-V": {"set_by": "the products' parting", "ΔH_kJ_per_mol": 409, "log10_of_the_prefactor_of_exp(−ΔH/RT)_per_s": 19.7}}, "300 °C": {"log10_of_the_rate_per_s": {"ωB97M-V": -17.5, "PBE0-D3(BJ)": -15.1, "r²SCAN-D4": -13.5, "ωB97M(2)": -18.0, "CCSD(T)": -17.7}, "spread_across_methods_in_powers_of_ten": 4.5, "in_ωB97M-V": {"set_by": "the products' parting", "ΔH_kJ_per_mol": 408, "log10_of_the_prefactor_of_exp(−ΔH/RT)_per_s": 19.6}}, "400 °C": {"log10_of_the_rate_per_s": {"ωB97M-V": -12.0, "PBE0-D3(BJ)": -9.9, "r²SCAN-D4": -8.6, "ωB97M(2)": -12.4, "CCSD(T)": -12.1}, "spread_across_methods_in_powers_of_ten": 3.8, "in_ωB97M-V": {"set_by": "the products' parting", "ΔH_kJ_per_mol": 407, "log10_of_the_prefactor_of_exp(−ΔH/RT)_per_s": 19.6}}}, "species": [{"species": "SiCl3(NEt2)", "name": "trichloro(diethylamino)silane", "formula": "C4H10Cl3NSi", "spin": "singlet", "starts_relaxed": {"by the learned potential": 32, "by DFT, until clearly higher": 2}, "in_PBE0-D3(BJ)": {"bonds_to_the_centre": [{"ligand": "Cl", "count": 2, "distances_Å": {"Si–Cl": 2.049}, "bond_order": 0.85, "relaxed_force_constant_N_per_m": 269, "ligand's_intrinsic_charge_e": -0.33}, {"ligand": "Cl", "count": 1, "distances_Å": {"Si–Cl": 2.034}, "bond_order": 0.89, "relaxed_force_constant_N_per_m": 291, "ligand's_intrinsic_charge_e": -0.3}, {"ligand": "NEt2", "count": 1, "distances_Å": {"Si–N": 1.681}, "bond_order": 0.9, "relaxed_force_constant_N_per_m": 488, "ligand's_intrinsic_charge_e": -0.29}], "angles_degrees": {"Cl–Si–Cl": [105, 108, 110], "Cl–Si–N": [110, 111, 114]}, "centre's_charge_e": {"intrinsic": 1.22, "Bader": 3.01}, "dipole_moment_D": 2.83, "highest_filled_level_eV": -7.08, "orbital_gap_eV": 6.76, "zero_point_energy_kJ_per_mol": 382.6, "entropy_at_298_K_J_per_mol_K": 466, "strongest_harmonic_infrared_bands_[cm⁻¹,km/mol]": [[581, 181], [615, 173], [1066, 99], [1207, 95], [3129, 78]], "atoms_Å": "Si 0.000 0.000 0.000; Cl 0.801 -0.677 -1.761; Cl -1.982 0.336 -0.316; Cl 0.229 -1.535 1.326; C 0.540 3.327 -0.978; C 0.205 2.740 0.382; N 0.730 1.397 0.584; C 2.118 1.319 1.030; C 2.268 1.530 2.525; H 0.178 4.354 -1.054; H 1.617 3.335 -1.154; H 0.075 2.743 -1.774; H 0.604 3.376 1.177; H -0.876 2.722 0.522; H 2.714 2.052 0.476; H 2.527 0.342 0.759; H 3.321 1.497 2.812; H 1.868 2.497 2.833; H 1.735 0.753 3.073"}}, {"species": "SiCl3", "name": "silicon trichloride", "formula": "Cl3Si", "spin": "doublet", "⟨S²⟩_in_ωB97M-V": 0.752, "starts_relaxed": {"by the learned potential": 16, "by DFT, until clearly higher": 3}, "in_PBE0-D3(BJ)": {"bonds_to_the_centre": [{"ligand": "Cl", "count": 3, "distances_Å": {"Si–Cl": 2.043}, "bond_order": 0.97, "relaxed_force_constant_N_per_m": 277, "ligand's_intrinsic_charge_e": -0.28}], "angles_degrees": {"Cl–Si–Cl": [109]}, "centre's_charge_e": {"intrinsic": 0.83, "Bader": 2.2}, "centre's_intrinsic_spin_population": 0.73, "dipole_moment_D": 0.56, "highest_filled_level_eV": -7.11, "orbital_gap_eV": 3.62, "zero_point_energy_kJ_per_mol": 13.2, "entropy_at_298_K_J_per_mol_K": 320, "strongest_harmonic_infrared_bands_[cm⁻¹,km/mol]": [[162, 2], [237, 5], [470, 19], [586, 336]], "atoms_Å": "Si 0.000 0.000 0.000; Cl 1.492 -1.090 -0.872; Cl 0.584 1.951 0.158; Cl -0.384 -0.747 1.862"}}, {"species": "NEt2", "name": "diethylaminyl radical", "formula": "C4H10N", "smiles": "CC[N]CC", "spin": "doublet", "⟨S²⟩_in_ωB97M-V": 0.754}], "run_times": ["search over shapes, conformers and spins, with the learned potential OrbMol-v2, 3 runs (4 to 19 atoms): 11 to 161 s each on 4 vCPUs (AMD EPYC).", "PBE0-D3(BJ) relaxations and vibrations, in the DFT code (19 atoms): 264 s on 8 vCPUs (AMD EPYC).", "single points in four functionals, with PBE0's charges and bond orders, in the DFT code (19 atoms): 164 s on 8 vCPUs (AMD EPYC).", "PBE0-D3(BJ) relaxations and vibrations, in the DFT code, 2 runs (4 to 15 atoms): 48 to 69 s each on 4 vCPUs (AMD EPYC).", "single points in four functionals, with PBE0's charges and bond orders, in the DFT code, 2 runs (4 to 15 atoms): 15 to 64 s each on 4 vCPUs (AMD EPYC).", "CCSD(T) in a triple-zeta basis, and MP2 in a quadruple-zeta one, in the DFT code (19 atoms): 299 s on 32 vCPUs (AMD EPYC).", "CCSD(T) in a triple-zeta basis, and MP2 in a quadruple-zeta one, in the DFT code (4 atoms): 19 s on 8 vCPUs (AMD EPYC).", "CCSD(T) in a triple-zeta basis, and MP2 in a quadruple-zeta one, in the DFT code (15 atoms): 129 s on 16 vCPUs (AMD EPYC).", "PBE0-D3(BJ) single points of the two unrelaxed fragments, in the DFT code (15 atoms): 16 s on 4 vCPUs (AMD EPYC)."]}